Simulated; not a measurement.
{"series": "Core levels after a step on Ge(100)-(2×1), with one SH and one H on each dimer, and every SH on the same side of the row: MMe₃ binds at S–H and loses Me as CH₄", "what_changes": "the central atom M", "about": "These values are gathered from the members' own records, and the series may have further members that aren't given here. A pair of members is compared in the methods that have both. The methods disagree on it if two put it in opposite orders, each by more than any stated margin, and it's otherwise too close to tell if one is within that margin. Signs are counted likewise. A percentage is null where the mean size is within the margin. Agreement between methods doesn't show that they're right.", "quantities": [{"quantity": "C 1s binding energy from the clean face's vacuum level, in eV", "methods_and_checks": ["Plane-wave PAW DFT in VASP 6.6.1, as the difference of total energies with and without a core hole, corrected on a surface for the hole's periodic images. Each functional takes the same structure, which r²SCAN+rVV10 in our DFT code relaxed, mostly from a learned potential's proposal. Each element's binding energies are tied to one measured line, so the functionals' agreement on their size shows little, and it's their changes between members that test them. The runs have a frozen core, and on our test molecules r²SCAN's 2p shifts of Al, Si, P and S were on average 6 to 7% larger than all-electron PySCF's, by up to 0.6 eV, and some metals' were off by as large a share or more. A small shift whose initial- and final-state parts nearly cancel can be off by a larger one. A member with unlike atoms of an element gives the sort that its note names. Unless the quantity names an element, that atom can be of another element from one member to the next, as the one that binds comes first. Outside metals each face has its own zero, its vacuum level, so a change of binding energy between faces includes that of their potentials, and spectra wouldn't show it as it stands. Members can differ in their site and coverage, and their own records have the known errors."], "members": [{"member": "Al (monomer)", "note": "1s of C in C2H6Al, bonded to 3 H and Al; its sort is unchecked against measurements", "r²SCAN": 288.1, "HSE06": 288.13, "PBEsol": 288.19}, {"member": "In", "note": "1s of C in C2H6In, bonded to 3 H and In; its sort is unchecked against measurements", "r²SCAN": 288.55, "HSE06": 288.59, "PBEsol": 288.64}], "agreement": {"margin": 0.1, "all methods": {"on_each_member's_sign": {"agree": 2, "disagree": 0}, "on_each_pair's_order": {"agree": 1, "disagree": 0}}, "HSE06 against r²SCAN": {"on_each_member's_sign": {"agree": 2, "disagree": 0}, "on_each_pair's_order": {"agree": 1, "disagree": 0}, "mean_difference": 0.035, "mean_absolute_difference_as_percent_of_the_mean_size": 0.0, "mean_absolute_difference_in_changes_between_members_as_percent_of_their_mean_size": 2.2}, "PBEsol against r²SCAN": {"on_each_member's_sign": {"agree": 2, "disagree": 0}, "on_each_pair's_order": {"agree": 1, "disagree": 0}, "mean_difference": 0.09, "mean_absolute_difference_as_percent_of_the_mean_size": 0.0, "mean_absolute_difference_in_changes_between_members_as_percent_of_their_mean_size": 0.0}}}]}